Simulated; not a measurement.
{"formula": "AgGa0.367Al0.633O2", "space_group": "R-3m", "property": "random alloy", "of": {"alloy": "AgGa1-xAlxO2", "x": 0.633}, "method": {"name": "r²SCAN on a special quasirandom cell of 120 atoms, at 0 K and without the entropy of mixing; the gap is HSE06's without spin–orbit coupling, self-consistent on one k-point, plus what a dense mesh adds in the end members, and with degenerate band edges averaged", "program": "The DFT code, and icet 4.0 for the arrangement", "known_error": "In our tests on 80 compounds of Cu or Ag, HSE06 missed the measured gap by 0.35 eV on average, and was usually too narrow; in 15 alloys, mostly of tetrahedral semiconductors, its bowing was 0.2 eV off on average."}, "notes": ["The distances are means over each shared site's 6 nearest atoms.", "The formation energy is relative to fcc Ag, fcc Al, α-Ga and O₂ molecules.", "Coordinates of k are in the reciprocal axes of the conventional cell."], "values": {"band_gap_eV": 2.54, "band_gap_with_spin_orbit_eV": 2.53, "gap_type": "indirect", "valence_top_at": "near k = (0.09, 0.45, 1)", "conduction_bottom_at": "Γ", "least_direct_gap_at_the_points_calculated_eV": 4.18, "bowing_at_this_x_eV": -0.09, "end_members_gaps_in_this_structure_eV": {"AgGaO2": 2.02, "AgAlO2": 2.8}, "mixing_energy_meV_per_atom": 4.5, "interaction_parameter_eV_per_shared_site": 0.078, "formation_energy_eV_per_atom": -1.899, "density_g_per_cm3": 6.67, "volume_Å3_per_atom": 11.36, "volume_above_vegards_law_percent": 0.0, "mean_nearest_neighbour_distances_Å": {"Ga–O": 1.99, "Al–O": 1.92}}, "structure": {"cell": {"a": 2.918, "c": 18.475}, "sites": [["Ag", "3a", 0, 0, 0], [{"Ga": 0.367, "Al": 0.633}, "3b", 0, 0, 0.5], ["O", "6c", 0, 0, 0.114]], "relaxed_in": "r²SCAN", "starting_structure": "one between the relaxed AgGaO2 and AgAlO2, both begun in the structure of AgGaO2, which is a calculated one from the Open Quantum Materials Database"}, "ground_state": {"method": "r²SCAN", "program": "dft", "energy_above_hull_meV_per_atom": 5}, "notes_on_the_results": {"notes": ["The structure is the supercell's average, in AgGaO2's symmetry, and the atoms lie up to 0.09 Å from its sites. A learned potential took the relaxation's first steps, and DFT finished it."]}, "run_times": {"this_property": ["r²SCAN single point, 6 runs: from 3 s (4 atoms, 200 k-points, light settings) to 6 s (4 atoms, 240 k-points) on 4 vCPUs, summing to 28 s.", "r²SCAN relaxation (4 atoms, 256 k-points, 6 steps): 5 s on 4 vCPUs (Intel Xeon 6975P-C).", "r²SCAN single point with band energies, 2 runs (4 atoms, 256 k-points): 6 s (bands at 150 k-points) and 6 s (bands at 21 k-points) on 4 vCPUs (AMD EPYC).", "The learned potential PET-MAD, first guess at the structure, which DFT may not use (4 atoms): 13 s on 4 vCPUs (AMD EPYC).", "r²SCAN single point, 3 runs (4 atoms): from 5 s (256 k-points, spin-polarised) to 6 s (240 k-points) on 4 vCPUs (AMD EPYC), summing to 17 s.", "r²SCAN relaxation (4 atoms, 256 k-points, 5 steps): 6 s on 4 vCPUs (AMD EPYC).", "r²SCAN relaxation (120 atoms, 2×2×2 k-mesh, 4 steps): 68 s on 16 vCPUs (AMD EPYC).", "r²SCAN single point with band energies, 4 runs (4 atoms): from 4 s (256 k-points, bands at 28 k-points) to 5 s (256 k-points, bands at 155 k-points) on 4 vCPUs (AMD EPYC), summing to 17 s.", "r²SCAN single point with band energies (120 atoms, 1 k-point, bands at 13 k-points): 80 s on 16 vCPUs (AMD EPYC).", "The learned potential PET-MAD, relaxations of the shaken end members, with the choice of their supercell (120 atoms): 63 s on 4 vCPUs (AMD EPYC).", "HSE06 single point with band energies, 4 runs (4 atoms, bands at 4 k-points): from 8 s (30 k-points) to 16 s (432 k-points) on 16 vCPUs (AMD EPYC), summing to 43 s.", "icet and the learned potential PET-MAD, search for a special quasirandom structure, and its relaxation to start DFT from (120 atoms): 44 s on 4 vCPUs (AMD EPYC).", "r²SCAN+SOC single point with band energies, 2 runs (4 atoms, 30 k-points, bands at 4 k-points): 6 s each on 4 vCPUs (AMD EPYC).", "HSE06 single point with unfolded bands (120 atoms, 1 k-point, bands at 4 k-points): 44 min on 16 vCPUs (AMD EPYC).", "Together these used 13 vCPU-hours.", "Its runs, timed or not, include those on its pure end members."]}}